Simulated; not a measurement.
{"formula": "Fe10OF19", "space_group": "Amm2", "property": "electric field gradients and quadrupole couplings", "method": {"name": "r²SCAN+U (U = 2.5 eV on Fe)", "program": "dft", "known_error": "In our tests on 74 crystals, none a known magnet or with a U, 83 quadrupole couplings lay typically 10% from the measured ones, but small ones can be far off, and in four salts with nearly degenerate d orbitals Fe's Mössbauer splittings were mostly 1.6 to 3 times too large."}, "notes": ["The gradients are for atoms at rest. Vzz is the tensor's principal value of largest size. A coupling is the size of eQVzz/h, for the isotope's tabulated quadrupole moment Q (Stone, IAEA, INDC(NDS)-0833, 2021). A site's number counts its element's sites in the structure's order.", "The gradients are those of the magnetic state, whose order, uneven filling of the orbitals or slight distortion can give a site a gradient or an asymmetry that the structure's symmetry forbids. Where it makes a site's atoms differ, the largest is given. An NQR line leaves out the hyperfine field of that order, which would split it.", "The remaining notes are on the crystal's structure and ground state.", "In our tests on five chlorides and bromides, the gap in r²SCAN with a U was up to 1.5 eV too narrow. We have tested no fluoride, whose gap may be several eV too narrow.", "r²SCAN+U can choose the wrong magnetic order, or give one to a crystal that really has none."], "caution": "Some of these results are doubtful; see the notes after them.", "values": {"sites": {"Fe1": {"Vzz_1e21_V_per_m2": -11.2, "asymmetry": 0.37}, "Fe2": {"Vzz_1e21_V_per_m2": 17.1, "asymmetry": 0.27}, "Fe3": {"Vzz_1e21_V_per_m2": 15.5, "asymmetry": 0.19}, "Fe4": {"Vzz_1e21_V_per_m2": 16.7, "asymmetry": 0.28}, "Fe5": {"Vzz_1e21_V_per_m2": 17.1, "asymmetry": 0.3}, "Fe6": {"Vzz_1e21_V_per_m2": 16.3, "asymmetry": 0.22}, "O": {"Vzz_1e21_V_per_m2": -3.9, "asymmetry": 0.49, "Vzz_axis": "along b", "isotope": "17O", "quadrupole_coupling_size_MHz": 2.41, "highest_NQR_line_MHz": 0.694}, "F1": {"Vzz_1e21_V_per_m2": -7.65, "asymmetry": 0.89}, "F2": {"Vzz_1e21_V_per_m2": -6.4, "asymmetry": 0.45}, "F3": {"Vzz_1e21_V_per_m2": -6.47, "asymmetry": 0.56}, "F4": {"Vzz_1e21_V_per_m2": -6.06, "asymmetry": 0.52}, "F5": {"Vzz_1e21_V_per_m2": -6.09, "asymmetry": 0.47}, "F6": {"Vzz_1e21_V_per_m2": -6.05, "asymmetry": 0.62}, "F7": {"Vzz_1e21_V_per_m2": -7.44, "asymmetry": 0.37}, "F8": {"Vzz_1e21_V_per_m2": -6.04, "asymmetry": 0.63}}}, "structure": {"cell": {"a": 16.276, "b": 6.745, "c": 6.63}, "sites": [["Fe", "2a", 0, 0, 0], ["Fe", "2b", 0.5, 0, 0.4616], ["Fe", "4c", 0.0925, 0, 0.4602], ["Fe", "4c", 0.1975, 0, 0.9608], ["Fe", "4c", 0.2969, 0, 0.4611], ["Fe", "4c", 0.3991, 0, 0.9615], ["O", "2a", 0, 0, 0.2744], ["F", "2a", 0, 0, 0.6937], ["F", "4c", 0.1924, 0, 0.6577], ["F", "4c", 0.1977, 0, 0.2614], ["F", "4c", 0.3988, 0, 0.2618], ["F", "4c", 0.3984, 0, 0.661], ["F", "4e", 0.5, 0.2014, 0.9614], ["F", "8f", 0.0947, 0.19, 0.9718], ["F", "8f", 0.298, 0.2012, 0.96]], "relaxed_in": "r²SCAN+U (U = 2.5 eV on Fe)", "starting_structure": "a calculated one from the Materials Project"}, "ground_state": {"method": "r²SCAN+U", "program": "dft", "energy_above_hull_meV_per_atom": 14, "magnetic_order": "ferrimagnetic"}, "notes_on_the_results": {"notes": ["By Löwdin's projections, O's p orbital along the axis of Vzz holds 1.80 electrons, and the two across it 1.71 each on average. These counts move charge from anions to cations, so they compare only between sites with like neighbours, and to about 0.03 electron. In our tests an imbalance of under 0.2 electron followed the gradient poorly.", "Where the asymmetry is near 1, Vzz's sign and axis say little.", "The remaining notes are on the crystal's structure and ground state.", "The electrons with a U may settle in several states, and this is the lowest that a search found in this cell."]}, "run_times": {"this_property": ["r²SCAN+U single point with electric field gradients (30 atoms, 120 k-points, spin-polarised): 49 s on 16 vCPUs (AMD EPYC).", "r²SCAN+U single point (30 atoms, 120 k-points, spin-polarised): 4.2 min on 16 vCPUs (Intel Xeon).", "Together these used 80 vCPU-minutes."]}}